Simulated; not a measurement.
{"what": "Modifying a surface, as before an etch: added HBr, on bare anatase TiO₂(101)", "coverage": "4 HBr molecules in the cell, which is 3.4 per nm², or 2/3 for each (1×1) cell of the unreconstructed face", "series": "The coverage changes, through 1, 2, 3, 4, 6 and 9 in the cell.", "method": "Plane-wave PAW DFT in our DFT code, with a smooth cutoff centred on 570 eV, a Γ-centred 2×2 mesh, a dipole correction, and Gaussian smearing of 0.02 eV, extrapolated to zero. Slabs and gases were relaxed in r²SCAN+rVV10. RPBE, rev-vdW-DF2 and HSE06 are single points on the r²SCAN+rVV10 structures and lattice, and of those only rev-vdW-DF2 has dispersion. The cell keeps the untreated lattice, so a modified layer can be strained. Energies have no zero-point, thermal or spin–orbit terms, and none is a barrier. Each slab's energy had a search for lower electronic states, spin-polarised ones included (a lighter one in HSE06). Each gas is the lowest of a few shapes, in each functional's own lowest spin, which needn't be the measured ground state.", "starting_surface": "Ti₄₈O₉₆, over 116.0 Å². The slab was cut from the bulk crystal, with 4 corrugated layers, of which the lowest is held. Its back is bare and relaxed.", "search": "Basin hopping with short anneals, on the learned potentials PET-MAD-XS and PET-MAD-S (1.6), which have no spin, tried 9,537 structures, with the added atoms on the surface, in its bonds and beneath it. The lowest structures with other added elements were also tried here, first on a learned potential. The surface's own atoms could move, but none was added or lost. A structure didn't count if a molecule had come off (but for a hydride that hydrogen bonds hold), if two like added atoms had bonded, if one lay among the held atoms, or if it stood over 6 Å above the starting top. DFT calculated 16 of them and relaxed 13, with PET-MAD-S choosing the optimiser's steps. The lowest in this cell needn't be the real surface's form, nor one that it can reach.", "known_errors": "This surface's values haven't been checked against measurements. On elemental metals, r²SCAN+rVV10 overbound 14 measured adatoms by a mean 12% of their bonds (0.41 eV), and RPBE erred by 5%. Against nine measured enthalpies of reactions among main-group gases, the bare electronic energies were off by a mean 2% (0.16 eV) in r²SCAN+rVV10, 8% in RPBE, 5% in rev-vdW-DF2 and 2% in HSE06. Against four of tungsten's fluorides, which also lack spin–orbit coupling, r²SCAN+rVV10 overbound by a mean 7% (0.9 eV). Removal energies haven't been checked against measurements, and aren't etch rates. They can jump by several eV between coverages, with how well the hole heals. Of about 1,600 whose remaining atoms another calculation also reached, a fifth were over 10% lower with the rest in its lowest known form. RPBE's removal energies can be far below the others'. In one test each on Si, TiN and HfO₂, relaxing the slabs in RPBE at its own volume raised them by 1, 5 and 19% (up to 0.65 eV), which closed under a fifth of that difference. A second search, twice as hard and from another seed, ended over 0.05 eV a cell above or below the first in 3 of 78 plain overlayers, and in 33 of 76 rebuilt layers. Those 33 differed by a median 3% of the mean reaction energy (0.04 eV), and four by over 10%. On the same structures and one k-point, VASP differed from our DFT code by a mean 0.7% in both 173 reaction energies (0.01 eV) and 100 removal energies (0.03 eV).", "lowest_structure_in_r²SCAN+rVV10": "The added atoms lie on the surface, and break none of its back bonds. Still whole: 0 of the 4 HBr.", "reaction_energies_eV (negative is downhill)": [{"reaction": "HBr(g) → HBr(surface, split or whole)", "mean_from_the_starting_surface": {"r²SCAN+rVV10": -1.29, "RPBE": -0.48, "rev-vdW-DF2": -1.08, "HSE06": -0.97}, "methods_on_its_sign": "they agree", "mean_from_3_to_4_in_the_cell": {"r²SCAN+rVV10": -1.34, "RPBE": -0.5, "rev-vdW-DF2": -1.13, "HSE06": -0.99}}], "taking_off_an_atom": {"about": "The energy to take one atom of the surface into the gas, alone or with ligands from within 5 Å. PET-MAD-S ranked up to 12 unlike atoms that have enough within that reach, mostly with only their own and the nearest others, and DFT relaxed what the easiest of those left behind. That had no further search, so each value is an upper bound on its reaction's energy in this cell. A lone atom was taken from a modified site. Bonds and moves are net changes, since a like atom can drop into the hole. Only these products were tried.", "from_this_surface": [{"leaves_as": "H₂O(g)", "its_unpaired_electrons_in_r²SCAN+rVV10": 0, "energy_eV": {"r²SCAN+rVV10": 1.53, "RPBE": 0.68, "rev-vdW-DF2": 1.27, "HSE06": 1.28}, "methods_on_the_sign": "they agree", "bonds_cut": {"Ti–O": 2, "O–H": 1}, "net_bonds_gained_by_the_rest": {"Ti–Br": 1}, "its_ligands": "It had 1 of its 2 ligands, and took 1 from other atoms.", "atoms_tried": 9, "largest_move_of_the_rest_Å": 2.62}]}, "the_modified_layer": {"about": "All in r²SCAN+rVV10, as means over each group. For the surface's own atoms, two numbers are the values before and after the modification. Bonds are judged by distance. A back bond joins two of the starting surface's atoms, other than H and terminal groups, and counts as broken once it's 25% longer or another atom has gone into it. ICOHP (more negative for a stronger covalent bond, and not a bond energy) and the bond order ICOBI come from our DFT code's own, still provisional projection, and compare only between bonds of the same elements. Bader's charges are left out where their basins are in doubt. Löwdin's depend on the projection, and show only trends.", "added_atoms": [{"atoms": "4 Br, bonded to 1 Ti", "height_over_those_Å": 2.33, "Bader_charge_e": -0.54, "Löwdin_charge_e": -0.33, "Br–Ti": {"length_Å": 2.45, "ICOHP_eV": -3.74, "ICOBI": 0.87}}, {"atoms": "4 H, bonded to 1 O", "height_over_those_Å": 0.87, "Bader_charge_e": 0.63, "Löwdin_charge_e": 0.43, "H–O": {"length_Å": 0.968, "ICOHP_eV": -9.16, "ICOBI": 0.75}}], "lowest_and_highest_added_atom_over_the_starting_top_Å": [0.92, 1.73], "mean_distance_to_the_nearest_like_added_atom_Å": {"H": 3.47, "Br": 3.77}, "the_surface's_atoms": [{"atoms": "4 O, bonded to 1 H of the added atoms", "rise_Å": 0.06, "Bader_charge_e": [-1.04, -1.24], "change_of_Löwdin_charge_e": -0.11, "back_bonds_an_atom": {"before": 2.0, "kept": 2.0}, "kept_back_bonds": {"to": "Ti", "length_Å": [1.829, 1.985], "ICOHP_eV": [-5.92, -3.81], "ICOBI": [0.99, 0.535]}}, {"atoms": "4 Ti, bonded to 1 Br of the added atoms", "rise_Å": 0.27, "Bader_charge_e": [2.3, 2.31], "change_of_Löwdin_charge_e": -0.06, "back_bonds_an_atom": {"before": 5.0, "kept": 5.0}, "kept_back_bonds": {"to": "O", "length_Å": [1.912, 1.965], "ICOHP_eV": [-4.78, -4.01], "ICOBI": [0.746, 0.589]}}], "broken_back_bonds_in_the_cell": 0}, "levels_eV": {"about": "The edges are the highest filled and lowest empty levels on the mesh, from the vacuum over the top face. The whole slab's are often states of its untreated back, so the upper half's take only levels with a third or more of their weight above about the starting slab's middle, and can jump by 1 eV or more as a level crosses that share. They are a thin slab's, which may be surface states, and aren't the bulk's ionisation energy or electron affinity.", "edges": {"r²SCAN+rVV10": {"before": {"whole_slab": [-7.74, -5.0], "upper_half": [-7.74, -5.0]}, "after": {"whole_slab": [-7.48, -5.72], "upper_half": [-7.48, -5.72]}}, "HSE06": {"before": {"whole_slab": [-8.47, -4.59], "upper_half": [-8.47, -4.59]}, "after": {"whole_slab": [-7.96, -5.38], "upper_half": [-7.96, -5.38]}}}, "rise_of_the_vacuum_level_over_the_held_atoms'_potential": {"r²SCAN+rVV10": 0.75, "RPBE": 0.74, "rev-vdW-DF2": 0.61, "HSE06": 0.82}}, "other_structures": {"others_that_r²SCAN+rVV10_relaxed_to_within_0.01_to_0.2_eV_a_cell": 4, "some_with_other_sites_or_bonds (which needn't be the next lowest)": [{"r²SCAN+rVV10_energy_above_this_one_eV_a_cell": 0.49, "added_atoms": "4 Br bonded to 1 Ti; 4 H bonded to 1 O. Broken bonds of the surface's own: 1."}]}, "structure": {"about": "Relaxed in r²SCAN+rVV10, in Cartesian Å, and without its 102 deepest atoms.", "cell": [[11.325, 0.0, 0.0], [0.0, 10.247, 0.0], [0.0, 0.0, 32.0]], "added": ["Br 9.38 0.28 16.53", "Br 3.83 5.41 16.53", "Br 5.61 0.24 16.52", "Br 7.60 5.36 16.52", "H 7.65 8.36 15.75", "H 5.56 3.24 15.75", "H 9.03 3.21 15.72", "H 4.18 8.34 15.72"], "others": ["O 9.37 2.88 14.87", "O 3.84 8.01 14.87", "O 7.55 8.01 14.86", "O 5.66 2.89 14.86", "O 1.89 2.77 14.77", "O 11.32 7.89 14.77", "Ti 9.44 1.00 14.22", "Ti 3.76 6.12 14.22", "Ti 7.56 6.14 14.17", "Ti 5.65 1.01 14.17", "O 0.03 0.64 14.09", "O 1.85 5.76 14.09", "O 9.48 5.77 14.05", "O 3.73 0.65 14.05", "O 7.54 0.69 14.00", "O 5.67 5.81 14.00", "Ti 0.00 6.29 13.92", "Ti 1.88 1.16 13.92", "O 9.44 9.49 13.36", "O 3.77 4.36 13.36", "O 0.00 4.29 13.35", "O 1.88 9.41 13.35", "O 7.56 4.37 13.35", "O 5.65 9.50 13.35", "Ti 1.86 3.92 13.34", "Ti 0.02 9.05 13.34", "Ti 9.46 3.96 13.23", "Ti 3.75 9.08 13.23", "Ti 5.66 3.99 13.22", "Ti 7.55 9.12 13.22", "O 9.50 2.13 12.55", "O 3.71 7.25 12.55", "O 7.58 7.26 12.55", "O 5.63 2.14 12.55", "O 1.88 2.08 12.41", "O 0.01 7.21 12.41", "O 9.43 4.31 11.35", "O 3.78 9.43 11.35", "O 7.55 9.43 11.34", "O 5.66 4.30 11.34", "O 1.88 4.28 11.32", "O 0.00 9.41 11.32"]}, "run_times": ["r²SCAN+rVV10 relaxation of the starting surface in our DFT code, with other functionals' single points (144 atoms): 764 s on 16 vCPUs (AMD EPYC).", "r²SCAN+rVV10 relaxations of a gas in our DFT code, with other functionals' single points, 2 runs (2 to 3 atoms): 320 to 800 s each on 8 vCPUs (AMD EPYC).", "relaxations with the treatment undone, on the learned potential PET-MAD-S (1.6): 70 s on 16 vCPUs (AMD EPYC 9755).", "HSE06 single points in our DFT code, from r²SCAN+rVV10's states (144 atoms): 64 s on one H100.", "basin hopping on the learned potentials PET-MAD-XS and PET-MAD-S (1.6), 2 runs (152 atoms): 3,230 to 3,843 s each on 16 vCPUs (AMD EPYC, Intel Xeon).", "r²SCAN+rVV10 relaxations of a coverage's candidates in our DFT code, with other functionals' single points (152 atoms): 3,142 s on 16 vCPUs (AMD EPYC).", "relaxations with a learned potential, and not DFT (152 atoms): 3 s on one shared H100.", "r²SCAN+rVV10 relaxations of the surfaces that products leave behind, in our DFT code, with other functionals' single points (149 atoms): 949 s on 16 vCPUs (AMD EPYC).", "HSE06 single points in our DFT code, from r²SCAN+rVV10's states (152 atoms): 2,053 s on 32 vCPUs (AMD EPYC)."]}